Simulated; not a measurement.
{"formula": "Mg2Ru2Ga", "space_group": "P4/mbm", "property": "Mössbauer parameters", "of": {"nucleus": "99Ru"}, "method": {"name": "r²SCAN", "program": "dft", "known_error": "In our tests its isomer shifts missed 11 measured ones by 0.06 mm/s on average, of a range of 1.9."}, "notes": ["The parameters are for atoms at rest. Velocities are for the γ ray of 89.4 keV. The coupling is eQVzz, for the excited level's tabulated quadrupole moment Q of +231 mb (Stone, IAEA, INDC(NDS)-0833, 2021).", "The hyperfine field rests on the calculated magnetic order, leaves out its orbital and dipolar parts, which can be as large, and isn't given as a value. In our tests on two oxides, with parallel spins, it was 0.9 and 2.9 times the measured one.", "The isomer shift is against Ru metal, from the density at the nucleus by a straight line that is fitted to the measured shifts of 11 sites. Four of those are complex ions, which we calculated in salts of our own choice. We haven't compared this nucleus's calculated couplings with measured ones.", "The gradients are those of the magnetic state, whose order, uneven filling of the orbitals or slight distortion can give a site a gradient or an asymmetry that the structure's symmetry forbids.", "The remaining notes are on the crystal's structure and ground state.", "r²SCAN can give a metal moments that are too large, or that the real one lacks, and can choose the wrong order."], "caution": "The crystal's structure or ground state is in some doubt; see the notes after the results.", "structure": {"cell": {"a": 6.314, "c": 4.217}, "sites": [["Mg", "4g", 0.1661, 0.6661, 0], ["Ru", "4h", 0.3646, 0.8646, 0.5], ["Ga", "2b", 0, 0, 0.5]], "relaxed_in": "r²SCAN", "starting_structure": "a calculated one from the Alexandria database"}, "values": {"sites": {"Ru": {"isomer_shift_mm_per_s": -0.25, "quadrupole_coupling_mm_per_s": -0.58, "Vzz_1e21_V_per_m2": -7.52, "asymmetry": 0.67, "Vzz_axis": "at right angles to c", "contact_hyperfine_field_T": null}}}, "ground_state": {"method": "r²SCAN", "program": "dft", "energy_above_hull_meV_per_atom": 68, "magnetic_order": "ferromagnetic"}, "notes_on_the_results": {"notes": ["At Ru the calculation gives a contact hyperfine field of −9.5 T, counted as positive along the crystal's net spin moment.", "By Löwdin's projections, Ru's d orbitals hold 7.71 electrons, and dxy + dx²−y² − (dxz + dyz)/2 − dz² is −0.01, with z along the axis of Vzz. These counts move charge from anions to cations, so they compare only between sites with like neighbours, and to about 0.03 electron. A positive imbalance makes Vzz more positive, but uneven p orbitals, which aren't counted, often outweigh it.", "The remaining notes are on the crystal's structure and ground state.", "The ground state leaves out spin–orbit coupling, which is strong on Ru, and can change or remove the moments, and with them the order and any gap."]}, "run_times": {"this_property": ["r²SCAN single point with electric field gradients, 2 runs (10 atoms, spin-polarised): 28 s (1,078 k-points) and 50 s (2,268 k-points) on 16 vCPUs (AMD EPYC).", "r²SCAN single point (10 atoms, 512 k-points, spin-polarised): 62 s on 4 vCPUs (AMD EPYC).", "Together these used 25 vCPU-minutes."]}}